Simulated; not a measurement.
{"formula": "NaCuHfS3", "space_group": "P2_1/m", "property": "electric field gradients and quadrupole couplings", "method": {"name": "r²SCAN", "program": "dft", "known_error": "In our tests on 74 crystals, 83 quadrupole couplings of various elements lay typically 10% from the measured ones, and within 25% four times in five, though small ones can be far off."}, "notes": ["The gradients are for atoms at rest. Vzz is the tensor's principal value of largest size. A coupling is the size of eQVzz/h, for the isotope's tabulated quadrupole moment Q (Stone, IAEA, INDC(NDS)-0833, 2021). A site's number counts its element's sites in the structure's order.", "Spin–orbit coupling is left out, which can move the gradients at and beside Hf. In our tests it moved some heavy elements' by next to nothing, and Bi's in Bi₂Se₃ by over half.", "The remaining notes are on the crystal's structure and ground state.", "r²SCAN puts Cu's and Ag's filled d levels too high, so such a compound's gap is typically 0.6 to 1.1 eV too narrow, and can close."], "caution": "Some of these results are doubtful; see the notes after them.", "structure": {"cell": {"a": 7.603, "b": 3.689, "c": 8.88, "beta": 106.89}, "sites": [["Na", "2e", 0.2314, 0.25, 0.2751], ["Cu", "2e", 0.0833, 0.25, 0.5954], ["Hf", "2e", 0.6876, 0.25, 0.1681], ["S", "2e", 0.0931, 0.25, 0.8547], ["S", "2e", 0.559, 0.25, 0.8568], ["S", "2e", 0.7565, 0.25, 0.4598]], "relaxed_in": "r²SCAN", "starting_structure": "a calculated one from the Alexandria database"}, "values": {"sites": {"Na": {"Vzz_1e21_V_per_m2": 0.43, "asymmetry": 0.03, "isotope": "23Na", "quadrupole_coupling_size_MHz": 1.08, "highest_NQR_line_MHz": 0.538}, "Cu": {"Vzz_1e21_V_per_m2": 1.95, "asymmetry": 0.23, "Vzz_axis": "at 36° to its shortest bond (to S)", "isotope": "63Cu", "quadrupole_coupling_size_MHz": 10.4, "highest_NQR_line_MHz": 5.23}, "Hf": {"Vzz_1e21_V_per_m2": 5.54, "asymmetry": 0.97, "isotope": "177Hf", "quadrupole_coupling_size_MHz": 451, "highest_NQR_line_MHz": 86.8}, "S1": {"Vzz_1e21_V_per_m2": 3.73, "asymmetry": 0.37, "isotope": "33S", "quadrupole_coupling_size_MHz": 6.26, "highest_NQR_line_MHz": 3.2}, "S2": {"Vzz_1e21_V_per_m2": 1.04, "asymmetry": 0.93, "isotope": "33S", "quadrupole_coupling_size_MHz": 1.74, "highest_NQR_line_MHz": 0.986}, "S3": {"Vzz_1e21_V_per_m2": -4.52, "asymmetry": 0.81, "isotope": "33S", "quadrupole_coupling_size_MHz": 7.58, "highest_NQR_line_MHz": 4.19}}}, "ground_state": {"method": "r²SCAN", "program": "dft", "energy_above_hull_meV_per_atom": 0, "magnetic_order": "none"}, "notes_on_the_results": {"notes": ["By Löwdin's projections, Cu's d orbitals hold 9.75 electrons, and dxy + dx²−y² − (dxz + dyz)/2 − dz² is +0.03, with z along the axis of Vzz. These counts move charge from anions to cations, so they compare only between sites with like neighbours, and to about 0.03 electron. A positive imbalance makes Vzz more positive, but uneven p orbitals, which aren't counted, often outweigh it.", "Where the asymmetry is near 1, Vzz's sign and axis say little."]}, "run_times": {"this_property": ["r²SCAN single point with electric field gradients (12 atoms, 168 k-points): 48 s on 4 vCPUs (Intel Xeon).", "r²SCAN single point (12 atoms, 168 k-points): 45 s on 4 vCPUs (Intel Xeon).", "Together these used 6.2 vCPU-minutes."]}}